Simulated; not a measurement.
{"property": "core-level binding energies and their shifts (XPS)", "surface": "hydroxylated monoclinic HfO₂(-111), with 2.3 terminal OH and 2.3 bridging OH per nm²", "species": "SiH3(NEt2) ((diethylamino)silane), adsorbed whole. Its Si is bonded to 2 O of the surface; 2 of its H are each bonded to 1 Hf of the surface; its N is bonded to 1 Hf of the surface.", "structure_from": "r²SCAN+rVV10 in our DFT code relaxed it, after a search with a learned potential. It's the lowest structure found in which the adsorbate stays whole, and its reactions, which may lead lower, weren't searched for. In that functional it lies at -1.55 eV from the clean slab and the free adsorbate.", "series": ["Core levels after adsorption of the monoaminosilanes on hydroxylated monoclinic HfO₂(-111), with 2.3 terminal OH and 2.3 bridging OH per nm², changing the amino group", "Core levels after adsorption of SiH3(NEt2) on hydroxylated crystalline oxides, changing the oxide", "Core levels after adsorption of SiH3(NEt2) on the metals, nitrides and oxides that meet in selective deposition, changing the surface", "Core levels after adsorption of SiH3(NEt2) on monoclinic HfO₂(-111), changing how the surface is ended"], "slab": "The slab was cut from the bulk crystal, with 3 trilayers, of which the lowest is held. Water was split on it, at places that were sought with the learned potential PET-MAD and ranked in r²SCAN+rVV10. Its back has the same ending, which is held too. Here its cell has 25 H, 78 O, 36 Hf, Si, 4 C and N in all, on 1.31 nm², which makes 0.76 of the added species per nm². A terminal OH can lean over to bridge two Hf at almost no change of energy, so an adsorbate can move it. On the like face of ZrO₂ every OH is bridging.", "definition": "A binding energy is the energy that takes one electron out of that atom's core shell, with the other electrons relaxed and the nuclei held, as in the main line of an X-ray photoelectron spectrum (XPS). It counts from the clean face's vacuum level, with the substrate's own lines held where they are on the clean face, as spectra are aligned in practice. A measured spectrum counts from the sample's Fermi level, and so lies several eV lower, so it's the distances between the lines here, the substrate's included, that compare with one. A shift is this line less the other, so that a positive one is a higher binding energy. Its initial-state part is the change in the depth of the shell's Kohn–Sham level without a hole, and its final-state part is the rest, which is negative where the hole is better screened. Satellites, multiplets and vibrations are left out.", "method": "Plane-wave PAW DFT in VASP 6.6.1, in r²SCAN, HSE06 and PBEsol, all on that one structure, with a cutoff of 450 eV, real-space projectors, Gaussian smearing of 0.05 eV, the Γ point, and the Coulomb kernel cut off across the vacuum. The PAW files are H, O, Hf_sv_GW, Si_GW, C and N_GW. Each energy is the difference of two self-consistent total energies, with and without the hole (ΔSCF). The hole is spherical and has no spin, and the rest of the core is frozen. The runs have no spin. The electron leaves the slab. Our own classical correction turns the thin slab, with a hole in every cell, into a thick solid with one hole. It treats the hole as a charge in a layered dielectric (after Komsa and Pasquarello, Phys. Rev. Lett. 110, 095505, 2013), whose permittivity is the slab's own answer to a field in r²SCAN. With a hole the bands' fillings are held, with few or no empty bands, so VASP's warnings of too few bands and of their order are expected. The energy is minimised until a step gains under 3 meV, or for at most 16 steps (twice, if those still gain over 30), in PBEsol from the ground state's orbitals, and then in each other functional from the last one's. That aims at the state which grows out of the ground state, though where the hole pulls an empty level down, electrons can drift into it. Charges are Bader's, from critic2, and count the hole's own. They're only a rough guide to a shift, since a hole makes its atom's basin swell, and the border between two atoms of one element moves easily. So a species' gain of Bader electrons overstates what the hole draws from the slab, most of all where its atom is bonded to the surface. A bond here is a distance within about 0.4 Å of the sum of two covalent radii. For H that is 0.3 Å, but one of the species' that bridges to the surface stays bonded until it's about a fifth further off than in the free molecule.", "scale": "The calculation gives only differences, so each functional is made to match one measured line of each element, which no shift depends on: Si 2p3/2 at 107.1 eV in SiH4 gas (our estimate from the 107.3 eV that Ozaki et al., 2016 give for Si 2p, which we take for the doublet's centre); N 1s at 405.52 eV in NH3 gas (as given by Jana and Herbert, 2023); C 1s at 290.84 eV in CH4 gas (as given by Wang and Chong, 2025); Hf 4f7/2 at 14.2 eV from the Fermi level in hafnium (as given by the X-Ray Data Booklet), with HSE06 made to match r²SCAN on HfCl4 gas instead; O 1s at 539.9 eV in H2O gas (as given by Ozaki et al., 2016). ", "known_errors": "Our lab check was on OH, water and small molecules on oxides, half of them on TiO₂. r²SCAN missed 14 measured shifts between two lines of one element in one sample by 0.30 eV on average, or 11% of their mean size (HSE06 by 0.31 eV and PBEsol by 0.29 eV), and by 1.1 at most, and had the right sign in 14 of the 14 of 0.2 eV or more. It missed 4 distances between lines of unlike elements by 0.34 eV on average, or 0.16% (HSE06 by 0.26 eV and PBEsol by 0.53 eV), and by 0.5 at most. That met our own marks. It had no case like this one, with such a species on this sort of substrate, so these values' errors may be larger. A transition metal's own line in a compound is less sure: r²SCAN missed 6 measured shifts of Ti, Cr, Fe and Co between gases by 0.45 eV on average, or 18% (HSE06 by 0.30 eV). The scale of Hf is set in a metallic crystal, and carries over to other materials less well. On such scales r²SCAN's binding energies of gases were off from measurements by -0.1 to +0.1 eV for Sn, -1.2 to -0.3 eV for Ti, -1.1 to -0.3 eV for Cr, +0.3 to +0.4 eV for Fe and +0.2 to +0.9 eV for Co (at most 0.3%), and no other element was tested. A distance between such a line and another element's has that error too, and shifts between like compounds should be surer. On the molecules by which we chose the PAW files, r²SCAN's shifts differed on average from those of all-electron PySCF, whose whole core relaxes, by 0.18 eV for Si (7%; 6 molecules; 0.11 eV in the final-state part alone), 0.04 eV for N (1%; 8 molecules; 0.02 eV in the final-state part alone), 0.05 eV for C (1%; 10 molecules; 0.03 eV in the final-state part alone), 0.04 eV for Hf (2%; 3 molecules; 0.25 eV in the final-state part alone) and 0.03 eV for O (2%; 8 molecules; 0.05 eV in the final-state part alone). In tests on a few insulators and semiconductors, a line moved by 0.03 eV on average and 0.16 at most with the holes twice as far apart, at the same coverage (21 holes, in PBEsol); by 0.03 eV on average and 0.10 at most with a thicker slab (9 holes, in PBEsol); by 0.01 eV on average and 0.08 at most with a finer k-mesh (15 holes, in PBEsol); by 0.03 eV on average and 0.13 at most with a cutoff of 600 eV and exact projectors (9 holes, in r²SCAN). Between our thin slabs of one compound, the distance of the substrate's own lines from each other varies by up to about 0.4 eV (0.7 in SrTiO₃). No shift of a surface species from a free molecule was checked against measurements, and such a one also has the error of the face's vacuum level. The lines are for this coverage, and include the field of the species in the other cells. In three PBEsol tests outside metals, a quarter of the coverage moved a line by 0.14 to 0.37 eV, or 14 to 27% of the species' change to the vacuum level. A line also depends on its structure: bonds 0.02 Å shorter moved one molecule's Hf 4f by 0.22 eV.", "not_calculated": "The lines of 1 further sort of atom in or beside the species.", "substrate": {"about": "Its own lines are of a hole on one atom near the clean slab's middle, which is only 5 Å under its outermost atoms, moved by their initial-state shifts to the mean of that element's atoms there.", "binding_energy_eV": {"Hf 4f7/2": {"r²SCAN": 21.33, "HSE06": 21.31, "PBEsol": 20.97}, "O 1s": {"r²SCAN": 535.2, "HSE06": 535.2, "PBEsol": 535.35}}, "standard_deviation_of_those_atoms'_levels_in_r²SCAN_eV": {"Hf": 0.05, "O": 0.21}, "electronic_permittivity_in_the_slab's_middle_in_r²SCAN": 4.5, "change_of_the_vacuum_level_from_the_clean_face's_in_r²SCAN_eV": -0.25}, "lines": [{"line": "Si 2p3/2", "atom": "Si1", "which_is": "Si in SiH3(NEt2), bonded to 3 H and N, and to 2 O of the surface", "atoms_like_it_with_itself": 1, "bond_lengths_ang": {"H": [1.51, 1.59, 1.75], "N": [1.86], "surface O": [1.8, 1.82]}, "height_over_the_clean_face's_outermost_heavy_atom_ang": 0.4, "binding_energy_eV": {"r²SCAN": 106.22, "HSE06": 106.31, "PBEsol": 106.08}, "shifts": [{"from": "free SiH3(NEt2)'s Si bonded to 3 H and N", "eV": {"r²SCAN": -0.33, "HSE06": -0.26, "PBEsol": -0.43}, "initial-state_part_in_r²SCAN_eV": 1.34, "final-state_part_in_r²SCAN_eV": -1.67}], "in_r²SCAN": {"bader_charge_without_and_with_the_hole_e": [2.93, 2.4], "species'_gain_of_bader_electrons_with_the_hole": 0.45, "correction_for_the_hole's_images_already_included_eV": 2.57}}, {"line": "N 1s", "atom": "N2", "which_is": "N in SiH3(NEt2), bonded to 2 C and Si, and to Hf of the surface", "atoms_like_it_with_itself": 1, "bond_lengths_ang": {"C": [1.49, 1.49], "Si": [1.86], "surface Hf": [2.55]}, "height_over_the_clean_face's_outermost_heavy_atom_ang": 0.7, "binding_energy_eV": {"r²SCAN": 403.01, "HSE06": 403.1, "PBEsol": 403.17}, "shifts": [{"from": "free SiH3(NEt2)'s N bonded to 2 C and Si", "eV": {"r²SCAN": -0.95, "HSE06": -0.88, "PBEsol": -0.96}, "initial-state_part_in_r²SCAN_eV": 0.56, "final-state_part_in_r²SCAN_eV": -1.51}], "in_r²SCAN": {"bader_charge_without_and_with_the_hole_e": [-1.45, -1.29], "species'_gain_of_bader_electrons_with_the_hole": 0.22, "correction_for_the_hole's_images_already_included_eV": 2.68}}, {"line": "C 1s", "atom": "C3", "which_is": "C in SiH3(NEt2), bonded to 2 H, N and C", "atoms_like_it_with_itself": 2, "bond_lengths_ang": {"H": [1.09, 1.09], "N": [1.49], "C": [1.52]}, "height_over_the_clean_face's_outermost_heavy_atom_ang": 1.2, "binding_energy_eV": {"r²SCAN": 289.8, "HSE06": 289.86, "PBEsol": 289.81}, "shifts": [{"from": "free SiH3(NEt2)'s C bonded to 2 H, N and C", "eV": {"r²SCAN": -1.6, "HSE06": -1.56, "PBEsol": -1.61}, "initial-state_part_in_r²SCAN_eV": -0.33, "final-state_part_in_r²SCAN_eV": -1.27}], "in_r²SCAN": {"bader_charge_without_and_with_the_hole_e": [0.31, -0.79], "species'_gain_of_bader_electrons_with_the_hole": 0.17, "range_of_the_like_atoms'_initial-state_shifts_from_this_one_eV": [0.0, 0.34], "correction_for_the_hole's_images_already_included_eV": 2.74}}, {"line": "C 1s", "atom": "C4", "which_is": "C in SiH3(NEt2), bonded to 3 H and C", "atoms_like_it_with_itself": 2, "bond_lengths_ang": {"H": [1.09, 1.09, 1.09], "C": [1.52]}, "height_over_the_clean_face's_outermost_heavy_atom_ang": 2.6, "binding_energy_eV": {"r²SCAN": 289.51, "HSE06": 289.55, "PBEsol": 289.52}, "shifts": [{"from": "free SiH3(NEt2)'s C bonded to 3 H and C", "eV": {"r²SCAN": -0.97, "HSE06": -0.95, "PBEsol": -0.99}, "initial-state_part_in_r²SCAN_eV": 0.02, "final-state_part_in_r²SCAN_eV": -0.99}], "in_r²SCAN": {"bader_charge_without_and_with_the_hole_e": [0.02, -1.11], "species'_gain_of_bader_electrons_with_the_hole": 0.15, "range_of_the_like_atoms'_initial-state_shifts_from_this_one_eV": [0.0, 0.2], "correction_for_the_hole's_images_already_included_eV": 2.94}}, {"line": "Hf 4f7/2", "atom": "Hf5", "which_is": "surface Hf bonded to 6 O, and to N of the species", "atoms_like_it_with_itself": 1, "bond_lengths_ang": {"O": [2.07, 2.08, 2.1, 2.12, 2.16, 2.29], "species N": [2.55]}, "height_over_the_clean_face's_outermost_heavy_atom_ang": -1.8, "binding_energy_eV": {"r²SCAN": 21.42, "HSE06": 21.41, "PBEsol": 21.06}, "shifts": [{"from": "the substrate's own line", "eV": {"r²SCAN": 0.09, "HSE06": 0.11, "PBEsol": 0.09}, "initial-state_part_in_r²SCAN_eV": 0.08, "final-state_part_in_r²SCAN_eV": 0.01}], "in_r²SCAN": {"bader_charge_without_and_with_the_hole_e": [2.64, 2.77], "correction_for_the_hole's_images_already_included_eV": 2.36}}, {"line": "O 1s", "atom": "O6", "which_is": "surface O bonded to 3 Hf, and to Si of the species", "atoms_like_it_with_itself": 1, "bond_lengths_ang": {"Hf": [2.16, 2.22, 2.24], "species Si": [1.8]}, "height_over_the_clean_face's_outermost_heavy_atom_ang": -1.4, "binding_energy_eV": {"r²SCAN": 535.7, "HSE06": 535.7, "PBEsol": 535.81}, "shifts": [{"from": "the substrate's own line", "eV": {"r²SCAN": 0.49, "HSE06": 0.5, "PBEsol": 0.47}, "initial-state_part_in_r²SCAN_eV": 0.16, "final-state_part_in_r²SCAN_eV": 0.33}], "in_r²SCAN": {"bader_charge_without_and_with_the_hole_e": [-1.46, -0.89], "correction_for_the_hole's_images_already_included_eV": 2.42}}, {"line": "Hf 4f7/2", "atom": "Hf7", "which_is": "surface Hf bonded to 7 O and H", "atoms_like_it_with_itself": 1, "bond_lengths_ang": {"O": "2.05 to 2.25", "H": [2.13]}, "height_over_the_clean_face's_outermost_heavy_atom_ang": -2.0, "binding_energy_eV": {"r²SCAN": 21.42, "HSE06": 21.39, "PBEsol": 21.03}, "shifts": [{"from": "the substrate's own line", "eV": {"r²SCAN": 0.09, "HSE06": 0.08, "PBEsol": 0.06}, "initial-state_part_in_r²SCAN_eV": 0.1, "final-state_part_in_r²SCAN_eV": -0.01}], "in_r²SCAN": {"bader_charge_without_and_with_the_hole_e": [2.61, 2.72], "correction_for_the_hole's_images_already_included_eV": 2.36}}, {"line": "O 1s", "atom": "O8", "which_is": "surface O bonded to H and Hf, and to Si of the species", "atoms_like_it_with_itself": 1, "bond_lengths_ang": {"H": [0.96], "Hf": [2.25], "species Si": [1.82]}, "hydrogen_bonds": ["accepted from O, 1.76 Å from the H"], "height_over_the_clean_face's_outermost_heavy_atom_ang": 0.0, "binding_energy_eV": {"r²SCAN": 537.66, "HSE06": 537.63, "PBEsol": 537.66}, "shifts": [{"from": "the substrate's own line", "eV": {"r²SCAN": 2.45, "HSE06": 2.44, "PBEsol": 2.32}, "initial-state_part_in_r²SCAN_eV": 1.29, "final-state_part_in_r²SCAN_eV": 1.16}], "in_r²SCAN": {"bader_charge_without_and_with_the_hole_e": [-1.39, -0.9], "correction_for_the_hole's_images_already_included_eV": 2.52}}], "agreement_of_the_functionals": {"shifts_whose_sign_they_agree_on": 6, "shifts_whose_sign_they_disagree_on": 0, "other_shifts_within_0.1_eV_of_zero_in_one_or_more": 2, "their_mean_span": "0.07 eV, or 8% of the shifts' mean size"}, "clean_face's_top_atoms'_binding_energies_in_r²SCAN_eV": ["O bonded to H and Hf, 0.0 Å deep: 535.96", "Hf bonded to 7 O, 1.9 Å deep: 21.28", "Hf bonded to 7 O, 2.2 Å deep: 21.59", "O bonded to H and 2 Hf, 0.6 Å deep: 536.22", "O bonded to 3 Hf, 1.3 Å deep: 534.75", "O bonded to 3 Hf, 1.2 Å deep: 535.15", "Hf bonded to 6 O, 1.9 Å deep: 21.52", "O bonded to 4 Hf, 2.8 Å deep: 535.51", "O bonded to 3 Hf, 2.0 Å deep: 534.75", "O bonded to 3 Hf, 1.7 Å deep: 535.11", "O bonded to 3 Hf, 3.2 Å deep: 535.19"], "structure": {"about": "In Å, with z along the outward normal. The atoms with lines are numbered, and the rest of the species and the slab's nearest atoms follow.", "cell_ang": [[11.87, 0.0, 0.0], [-4.945, 11.033, 0.0], [0.0, 0.0, 25.0]], "atoms": ["Si1 0.00 0.00 0.00", "N2 0.85 -1.62 0.33", "C3 2.22 -1.41 0.87", "C4 2.28 -0.84 2.28", "Hf5 0.85 -2.32 -2.13", "O6 0.40 -0.23 -1.74", "Hf7 -1.67 0.26 -2.36", "O8 -1.61 -0.76 -0.36", "H -0.47 0.41 1.37", "H -0.82 1.36 -0.73", "H 1.15 1.09 0.04", "C 0.79 -3.83 1.53", "C 0.07 -2.53 1.21", "H 1.61 -3.70 2.24", "H 1.23 -4.27 0.63", "H 0.08 -4.54 1.97", "H -0.86 -2.76 0.71", "H -0.19 -2.01 2.15", "H 2.73 -0.73 0.20", "H 2.76 -2.36 0.82", "H 1.83 -1.50 3.03", "H 3.33 -0.70 2.57", "H 1.79 0.13 2.35", "H -2.23 -0.38 0.28", "H -2.65 -2.16 -0.62", "O -3.62 -0.32 -2.10", "O 0.89 -2.49 -4.19", "O 1.96 -4.07 -2.25", "Hf 1.34 1.79 -1.92", "O -0.42 -3.87 -1.51", "O 2.87 -1.68 -2.10", "O -2.79 2.06 -2.24", "O -0.40 1.81 -3.20", "O -1.22 -1.79 -2.95", "O -2.02 0.20 -4.52", "O 3.18 1.01 -1.07", "O 3.75 -4.18 -0.37", "H 2.92 -5.71 -0.59", "O 0.28 3.67 -1.52", "H 3.67 1.74 -0.61", "O -3.26 -2.82 -0.99", "H 4.57 -4.24 0.12", "O 2.30 0.79 -3.47", "O 2.39 -6.45 -0.98", "Hf -1.50 3.62 -2.59", "Hf 0.70 -5.69 -2.04", "Hf 4.06 -0.07 -2.61"]}, "run_times": ["the ground state of a slab in VASP, in PBEsol and then r²SCAN and then HSE06, with its answer to a field (145 atoms): 4,083 s on 16 vCPUs (AMD EPYC).", "a core hole of a slab in VASP, in PBEsol and then r²SCAN and then HSE06, 8 runs (145 atoms): 2,051 to 2,954 s each on 16 vCPUs (AMD EPYC, Intel Xeon)."]}